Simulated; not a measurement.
{"material": "amorphous Al₀.₉Y₀.₁O₀.₉₁N₀.₃₉ on 4H-SiC", "family": "amorphous insulators on GaN and silicon carbide", "design": {"channel": "4H-SiC", "host": "Al", "guest": "Y", "share": 0.1, "nitrogen": 0.3}, "what": "one periodic stack of amorphous Al₀.₉Y₀.₁O₀.₉₁N₀.₃₉ and 4H-SiC(0001), with two interfaces", "formula": "Al46Y5C120H24N23O54Si120", "method": "Quenched from the melt with the learned potential PET-MAD, and partly relaxed in r²SCAN with the channel's inner planes held. The barriers use this stack's line-up, HSE06 edges for the channel, and dielectric-dependent PBE0 edges for the vibrating glass. The channel is two mirrored halves, whose backs are capped with hydrogen and face each other across a gap.", "check_against_measurements": {"summary": "Barriers for holes were compared with 18 photoemission values from three groups, mostly of simple oxides on GaN. A change of insulator within one group's values was 0.63 eV off, against 1.03 eV for predicting no change, but among the metal oxides alone it was hardly better than predicting no change. Barriers for electrons failed the same check (1.6 eV off, no better than no change), and oxynitrides, the interface's own dipole and the other properties are unchecked.", "properties": {"barrier for holes": {"bar": "missed, with an error in a change of 0.63 eV, where 0.5 was allowed and predicting no change gives 1.03", "least_change_taken_as_resolved": "0.65 eV"}}, "failed": {"barrier for electrons": "an error in a change of 1.63 eV, against a bar of 0.50 and 1.60 for predicting no change"}}, "known_limit": "Against 12 measured cases on GaN and SiC, ten of this method's conduction edges were within about 0.8 eV, as often high as low. MgO's was about 3 eV too low, and that of an oxide of Al and Ti 1.5 eV too high. So a change in the barrier for electrons between insulators was no better than predicting none.", "caveats": ["By our own rule, a cell is partly crystallised if its cations' strongest Bragg peak is over half a perfect crystal's. Glassy ones have 0.15 to 0.4 of it, and some lie between.", "The hybrid's gaps of these glasses can miss those of real films by about 2 eV either way. Silica's is 9.9 eV against a measured 8.9 (Afanas'ev and Stesmans, 2000), and MgO's barriers on GaN are 2.3 eV for holes and 0.1 for electrons, against a measured 1.2 and 2.8 (Supardan and colleagues, 2019)."], "against_photoemission": "This very pair wasn't compared. In the check's Al₂O₃ on 4H-SiC, the insulator's conduction edge over the channel's valence edge is 0.82 eV below one group's measured value, and the barrier for holes is 0.71 eV above one group's measured value. Nitrogen moves the valence edge, and this design may miss by another amount.", "quench_ps": 13.8, "partly_crystallised": false, "strongest_bragg_peak_of_the_cations": 0.227, "barriers_ev": {"electrons": 1.003, "holes": 1.109}, "r2scan_gap_at_one_k_point_ev": 2.897, "largest_force_left_ev_angstrom": 0.076, "structure_from_learned_potential": {"lattice_angstrom": [[9.228, 5.328, 0.0], [-9.228, 5.328, 0.0], [0.0, 0.0, 44.829]], "sites_fractional": [["Si", 0.0009, 0.502, 0.6115], ["Si", 0.1672, 0.8356, 0.6103], ["Si", 0.9987, 0.0033, 0.6092], ["Si", 0.1678, 0.3401, 0.6131], ["Si", 0.3318, 0.6748, 0.6114], ["Si", 0.3335, 0.17, 0.6138], ["Si", 0.4973, 0.5039, 0.6093], ["Si", 0.6645, 0.8395, 0.6106], ["Si", 0.5047, 0.0085, 0.6108], ["Si", 0.6655, 0.3426, 0.6125], ["Si", 0.8285, 0.6664, 0.6103], ["Si", 0.8378, 0.1709, 0.6139], ["C", 0.1655, 0.6699, 0.5966], ["C", 0.3335, 0.0042, 0.5978], ["C", 0.1679, 0.1718, 0.5984], ["C", 0.3316, 0.5055, 0.5976], ["C", 0.4992, 0.8383, 0.5966], ["C", 0.4983, 0.3367, 0.5972], ["C", 0.6651, 0.6708, 0.5972], ["C", 0.8322, 0.0027, 0.5969], ["C", 0.6721, 0.1765, 0.5986], ["C", 0.8332, 0.5033, 0.5979], ["C", 0.9979, 0.8341, 0.5975], ["C", 0.0014, 0.3354, 0.5979], ["Si", 0.1668, 0.6672, 0.5549], ["Si", 0.3335, 0.001, 0.5555], ["Si", 0.1674, 0.1683, 0.5556], ["Si", 0.3322, 0.5005, 0.5552], ["Si", 0.4996, 0.8341, 0.5549], ["Si", 0.4994, 0.3331, 0.5552], ["Si", 0.6664, 0.6674, 0.5548], ["Si", 0.8328, 0.0008, 0.555], ["Si", 0.6682, 0.169, 0.5559], ["Si", 0.833, 0.4999, 0.5553], ["Si", 0.9996, 0.8331, 0.5548], ["Si", 0.0001, 0.333, 0.5557], ["C", 0.1667, 0.5, 0.5412], ["C", 0.3333, 0.8333, 0.5412], ["C", 0.1667, 1.0, 0.5412], ["C", 0.3333, 0.3333, 0.5412], ["C", 0.5, 0.6667, 0.5412], ["C", 0.5, 0.1667, 0.5412], ["C", 0.6667, 0.5, 0.5412], ["C", 0.8333, 0.8333, 0.5412], ["C", 0.6667, 1.0, 0.5412], ["C", 0.8333, 0.3333, 0.5412], ["C", 0.0, 0.6667, 0.5412], ["C", 0.0, 0.1667, 0.5412], ["Si", 0.1667, 0.5, 0.499], ["Si", 0.3333, 0.8333, 0.499], ["Si", 0.1667, 1.0, 0.499], ["Si", 0.3333, 0.3333, 0.499], ["Si", 0.5, 0.6667, 0.499], ["Si", 0.5, 0.1667, 0.499], ["Si", 0.6667, 0.5, 0.499], ["Si", 0.8333, 0.8333, 0.499], ["Si", 0.6667, 1.0, 0.499], ["Si", 0.8333, 0.3333, 0.499], ["Si", 0.0, 0.6667, 0.499], ["Si", 0.0, 0.1667, 0.499], ["C", 0.1667, 0.6667, 0.4849], ["C", 0.3333, 0.0, 0.4849], ["C", 0.1667, 0.1667, 0.4849], ["C", 0.3333, 0.5, 0.4849], ["C", 0.5, 0.8333, 0.4849], ["C", 0.5, 0.3333, 0.4849], ["C", 0.6667, 0.6667, 0.4849], ["C", 0.8333, 0.0, 0.4849], ["C", 0.6667, 0.1667, 0.4849], ["C", 0.8333, 0.5, 0.4849], ["C", 0.0, 0.8333, 0.4849], ["C", 0.0, 0.3333, 0.4849], ["Si", 0.1667, 0.6667, 0.4428], ["Si", 0.3333, 0.0, 0.4428], ["Si", 0.1667, 0.1667, 0.4428], ["Si", 0.3333, 0.5, 0.4428], ["Si", 0.5, 0.8333, 0.4428], ["Si", 0.5, 0.3333, 0.4428], ["Si", 0.6667, 0.6667, 0.4428], ["Si", 0.8333, 0.0, 0.4428], ["Si", 0.6667, 0.1667, 0.4428], ["Si", 0.8333, 0.5, 0.4428], ["Si", 0.0, 0.8333, 0.4428], ["Si", 0.0, 0.3333, 0.4428], ["C", 1.0, 0.5, 0.4289], ["C", 0.1667, 0.8333, 0.4289], ["C", 0.0, 0.0, 0.4289], ["C", 0.1667, 0.3333, 0.4289], ["C", 0.3333, 0.6667, 0.4289], ["C", 0.3333, 0.1667, 0.4289], ["C", 0.5, 0.5, 0.4289], ["C", 0.6667, 0.8333, 0.4289], ["C", 0.5, 1.0, 0.4289], ["C", 0.6667, 0.3333, 0.4289], ["C", 0.8333, 0.6667, 0.4289], ["C", 0.8333, 0.1667, 0.4289], ["Si", 1.0, 0.5, 0.3866], ["Si", 0.1667, 0.8333, 0.3866], ["Si", 0.0, 0.0, 0.3866], ["Si", 0.1667, 0.3333, 0.3866], ["Si", 0.3333, 0.6667, 0.3866], ["Si", 0.3333, 0.1667, 0.3866], ["Si", 0.5, 0.5, 0.3866], ["Si", 0.6667, 0.8333, 0.3866], ["Si", 0.5, 1.0, 0.3866], ["Si", 0.6667, 0.3333, 0.3866], ["Si", 0.8333, 0.6667, 0.3866], ["Si", 0.8333, 0.1667, 0.3866], ["C", 0.1667, 0.6667, 0.3726], ["C", 0.3333, 0.0, 0.3726], ["C", 0.1667, 0.1667, 0.3726], ["C", 0.3333, 0.5, 0.3726], ["C", 0.5, 0.8333, 0.3726], ["C", 0.5, 0.3333, 0.3726], ["C", 0.6667, 0.6667, 0.3726], ["C", 0.8333, 0.0, 0.3726], ["C", 0.6667, 0.1667, 0.3726], ["C", 0.8333, 0.5, 0.3726], ["C", 0.0, 0.8333, 0.3726], ["C", 0.0, 0.3333, 0.3726], ["H", 0.1667, 0.6667, 0.3487], ["H", 0.3333, 0.0, 0.3487], ["H", 0.1667, 0.1667, 0.3487], ["H", 0.3333, 0.5, 0.3487], ["H", 0.5, 0.8333, 0.3487], ["H", 0.5, 0.3333, 0.3487], ["H", 0.6667, 0.6667, 0.3487], ["H", 0.8333, 0.0, 0.3487], ["H", 0.6667, 0.1667, 0.3487], ["H", 0.8333, 0.5, 0.3487], ["H", 0.0, 0.8333, 0.3487], ["H", 0.0, 0.3333, 0.3487], ["Si", 0.0042, 0.5049, 0.0009], ["Si", 0.1694, 0.8335, 0.0024], ["Si", 0.0101, 0.0023, 0.0011], ["Si", 0.1656, 0.3331, 0.9992], ["Si", 0.3403, 0.6714, 0.0009], ["Si", 0.3353, 0.1706, 0.0028], ["Si", 0.5007, 0.503, 0.0001], ["Si", 0.6793, 0.8568, 0.9963], ["Si", 0.5021, 0.0064, 0.9991], ["Si", 0.6631, 0.3343, 0.9999], ["Si", 0.8331, 0.6691, 0.9976], ["Si", 0.8331, 0.1797, 0.9985], ["C", 0.1711, 0.6693, 0.0146], ["C", 0.334, 0.0023, 0.0144], ["C", 0.1699, 0.1699, 0.0152], ["C", 0.334, 0.5015, 0.0136], ["C", 0.5056, 0.8404, 0.0133], ["C", 0.5005, 0.3377, 0.015], ["C", 0.6689, 0.6758, 0.0113], ["C", 0.8449, 0.0131, 0.0126], ["C", 0.6659, 0.1705, 0.0145], ["C", 0.834, 0.5026, 0.0126], ["C", 0.0005, 0.8317, 0.014], ["C", 0.0021, 0.3391, 0.014], ["Si", 0.1673, 0.6668, 0.0568], ["Si", 0.3338, 0.0003, 0.0567], ["Si", 0.1668, 0.1674, 0.0568], ["Si", 0.3335, 0.5001, 0.056], ["Si", 0.5018, 0.8348, 0.0556], ["Si", 0.5001, 0.3342, 0.0568], ["Si", 0.6671, 0.669, 0.0549], ["Si", 0.8351, 0.0023, 0.0554], ["Si", 0.6667, 0.1672, 0.0561], ["Si", 0.8331, 0.5002, 0.0557], ["Si", 0.9993, 0.8326, 0.0564], ["Si", 0.9999, 0.3339, 0.0561], ["C", 0.1667, 0.5, 0.0701], ["C", 0.3333, 0.8333, 0.0701], ["C", 0.1667, 1.0, 0.0701], ["C", 0.3333, 0.3333, 0.0701], ["C", 0.5, 0.6667, 0.0701], ["C", 0.5, 0.1667, 0.0701], ["C", 0.6667, 0.5, 0.0701], ["C", 0.8333, 0.8333, 0.0701], ["C", 0.6667, 1.0, 0.0701], ["C", 0.8333, 0.3333, 0.0701], ["C", 0.0, 0.6667, 0.0701], ["C", 0.0, 0.1667, 0.0701], ["Si", 0.1667, 0.5, 0.1123], ["Si", 0.3333, 0.8333, 0.1123], ["Si", 0.1667, 1.0, 0.1123], ["Si", 0.3333, 0.3333, 0.1123], ["Si", 0.5, 0.6667, 0.1123], ["Si", 0.5, 0.1667, 0.1123], ["Si", 0.6667, 0.5, 0.1123], ["Si", 0.8333, 0.8333, 0.1123], ["Si", 0.6667, 1.0, 0.1123], ["Si", 0.8333, 0.3333, 0.1123], ["Si", 0.0, 0.6667, 0.1123], ["Si", 0.0, 0.1667, 0.1123], ["C", 0.1667, 0.6667, 0.1264], ["C", 0.3333, 0.0, 0.1264], ["C", 0.1667, 0.1667, 0.1264], ["C", 0.3333, 0.5, 0.1264], ["C", 0.5, 0.8333, 0.1264], ["C", 0.5, 0.3333, 0.1264], ["C", 0.6667, 0.6667, 0.1264], ["C", 0.8333, 0.0, 0.1264], ["C", 0.6667, 0.1667, 0.1264], ["C", 0.8333, 0.5, 0.1264], ["C", 0.0, 0.8333, 0.1264], ["C", 0.0, 0.3333, 0.1264], ["Si", 0.1667, 0.6667, 0.1685], ["Si", 0.3333, 0.0, 0.1685], ["Si", 0.1667, 0.1667, 0.1685], ["Si", 0.3333, 0.5, 0.1685], ["Si", 0.5, 0.8333, 0.1685], ["Si", 0.5, 0.3333, 0.1685], ["Si", 0.6667, 0.6667, 0.1685], ["Si", 0.8333, 0.0, 0.1685], ["Si", 0.6667, 0.1667, 0.1685], ["Si", 0.8333, 0.5, 0.1685], ["Si", 0.0, 0.8333, 0.1685], ["Si", 0.0, 0.3333, 0.1685], ["C", 1.0, 0.5, 0.1824], ["C", 0.1667, 0.8333, 0.1824], ["C", 0.0, 0.0, 0.1824], ["C", 0.1667, 0.3333, 0.1824], ["C", 0.3333, 0.6667, 0.1824], ["C", 0.3333, 0.1667, 0.1824], ["C", 0.5, 0.5, 0.1824], ["C", 0.6667, 0.8333, 0.1824], ["C", 0.5, 1.0, 0.1824], ["C", 0.6667, 0.3333, 0.1824], ["C", 0.8333, 0.6667, 0.1824], ["C", 0.8333, 0.1667, 0.1824], ["Si", 1.0, 0.5, 0.2247], ["Si", 0.1667, 0.8333, 0.2247], ["Si", 0.0, 0.0, 0.2247], ["Si", 0.1667, 0.3333, 0.2247], ["Si", 0.3333, 0.6667, 0.2247], ["Si", 0.3333, 0.1667, 0.2247], ["Si", 0.5, 0.5, 0.2247], ["Si", 0.6667, 0.8333, 0.2247], ["Si", 0.5, 1.0, 0.2247], ["Si", 0.6667, 0.3333, 0.2247], ["Si", 0.8333, 0.6667, 0.2247], ["Si", 0.8333, 0.1667, 0.2247], ["C", 0.1667, 0.6667, 0.2387], ["C", 0.3333, 0.0, 0.2387], ["C", 0.1667, 0.1667, 0.2387], ["C", 0.3333, 0.5, 0.2387], ["C", 0.5, 0.8333, 0.2387], ["C", 0.5, 0.3333, 0.2387], ["C", 0.6667, 0.6667, 0.2387], ["C", 0.8333, 0.0, 0.2387], ["C", 0.6667, 0.1667, 0.2387], ["C", 0.8333, 0.5, 0.2387], ["C", 0.0, 0.8333, 0.2387], ["C", 0.0, 0.3333, 0.2387], ["H", 0.1667, 0.6667, 0.2626], ["H", 0.3333, 0.0, 0.2626], ["H", 0.1667, 0.1667, 0.2626], ["H", 0.3333, 0.5, 0.2626], ["H", 0.5, 0.8333, 0.2626], ["H", 0.5, 0.3333, 0.2626], ["H", 0.6667, 0.6667, 0.2626], ["H", 0.8333, 0.0, 0.2626], ["H", 0.6667, 0.1667, 0.2626], ["H", 0.8333, 0.5, 0.2626], ["H", 0.0, 0.8333, 0.2626], ["H", 0.0, 0.3333, 0.2626], ["O", 0.9048, 0.5877, 0.7706], ["O", 0.3338, 0.6707, 0.964], ["O", 0.2158, 0.99, 0.9102], ["Al", 0.4861, 0.4852, 0.8913], ["N", 0.5267, 0.257, 0.7542], ["O", 0.1096, 0.5819, 0.7014], ["O", 0.6179, 0.663, 0.6913], ["O", 0.1297, 0.4634, 0.7572], ["N", 0.7514, 0.2939, 0.8079], ["Al", 0.0126, 0.0594, 0.857], ["N", 0.4567, 0.3091, 0.9064], ["O", 0.1497, 0.3092, 0.9638], ["Al", 0.1386, 0.8144, 0.8901], ["Al", 0.3546, 0.8658, 0.6686], ["Y", 0.9733, 0.1336, 0.94], ["O", 0.649, 0.8413, 0.6474], ["O", 0.4661, 0.3942, 0.6982], ["N", 0.1748, 0.3449, 0.6537], ["Al", 0.0154, 0.1609, 0.6662], ["Al", 0.8153, 0.6194, 0.9242], ["O", 0.252, 0.0385, 0.7396], ["Al", 0.5871, 0.8803, 0.7266], ["N", 0.7828, 0.5652, 0.841], ["O", 0.0225, 0.5218, 0.963], ["O", 0.3388, 0.5641, 0.7042], ["O", 0.9053, 0.3953, 0.8652], ["O", 0.9281, 0.1661, 0.844], ["Al", 0.919, 0.9664, 0.7189], ["Al", 0.3969, 0.8735, 0.7766], ["Al", 0.3481, 0.3453, 0.6667], ["O", 0.4053, 0.0219, 0.8008], ["N", 0.8209, 0.2003, 0.9605], ["N", 0.3905, 0.7181, 0.7995], ["O", 0.1757, 0.8381, 0.8528], ["Al", 0.5637, 0.8095, 0.8237], ["Al", 0.333, 0.1392, 0.8846], ["N", 0.8479, 0.1508, 0.6517], ["Al", 0.0728, 0.5029, 0.8856], ["O", 0.952, 0.9325, 0.7565], ["O", 0.6379, 0.3332, 0.9641], ["Al", 0.3204, 0.3174, 0.8319], ["O", 0.9536, 0.741, 0.8986], ["O", 0.7552, 0.5168, 0.7064], ["Al", 0.2704, 0.9954, 0.831], ["O", 0.6504, 0.3599, 0.6495], ["Al", 0.4955, 0.699, 0.6701], ["Al", 0.8907, 0.2067, 0.8815], ["O", 0.3841, 0.5645, 0.9034], ["Al", 0.1818, 0.015, 0.7026], ["N", 0.1797, 0.678, 0.9065], ["Al", 0.4087, 0.3166, 0.7696], ["O", 0.0126, 0.5023, 0.6471], ["O", 0.9425, 0.2355, 0.7827], ["Al", 0.1986, 0.996, 0.9486], ["Al", 0.8713, 0.4582, 0.8305], ["O", 0.037, 0.5136, 0.8103], ["Al", 0.3553, 0.6971, 0.8861], ["O", 0.2174, 0.5687, 0.8588], ["Al", 0.82, 0.7113, 0.8704], ["Al", 0.488, 0.5538, 0.7199], ["N", 0.772, 0.013, 0.7111], ["Al", 0.8168, 0.1576, 0.8124], ["O", 0.4927, 0.4854, 0.9629], ["O", 0.4867, 0.8605, 0.913], ["O", 0.0036, 0.3498, 0.9111], ["Al", 0.924, 0.4141, 0.7758], ["O", 0.8252, 0.67, 0.6482], ["O", 0.1566, 0.8331, 0.6477], ["Al", 0.2295, 0.6004, 0.7308], ["Al", 0.4439, 0.0799, 0.7299], ["O", 0.5617, 0.7258, 0.7436], ["Al", 0.4966, 0.6447, 0.7787], ["O", 0.5015, 0.0174, 0.9632], ["O", 0.0829, 0.1242, 0.7006], ["N", 0.6982, 0.9005, 0.9589], ["O", 0.495, 0.8188, 0.8594], ["Y", 0.6577, 0.3046, 0.8819], ["Al", 0.9892, 0.8275, 0.661], ["N", 0.7083, 0.1269, 0.8997], ["O", 0.2658, 0.7639, 0.7479], ["Al", 0.5572, 0.2147, 0.7951], ["O", 0.4991, 0.85, 0.6913], ["Al", 0.222, 0.5693, 0.8192], ["N", 0.5466, 0.9985, 0.7494], ["N", 0.6329, 0.6842, 0.8076], ["N", 0.4552, 0.0889, 0.866], ["O", 0.4953, 0.5112, 0.6469], ["O", 0.4573, 0.4669, 0.8531], ["Al", 0.6783, 0.0104, 0.6698], ["Al", 0.5987, 0.5135, 0.8255], ["Al", 0.6719, 0.3513, 0.726], ["O", 0.3353, 0.1649, 0.9646], ["O", 0.6783, 0.9829, 0.8126], ["N", 0.9964, 0.8515, 0.7005], ["O", 0.8354, 0.6715, 0.9614], ["Al", 0.4852, 0.3249, 0.9466], ["O", 0.8221, 0.3323, 0.7414], ["Al", 0.1881, 0.6764, 0.9468], ["O", 0.0444, 0.9974, 0.9641], ["Al", 0.1345, 0.0291, 0.7683], ["Y", 0.9761, 0.6553, 0.7251], ["N", 0.4729, 0.3298, 0.8084], ["Al", 0.8879, 0.3697, 0.9394], ["Al", 0.6588, 0.53, 0.6744], ["O", 0.4294, 0.4801, 0.7572], ["O", 0.1789, 0.831, 0.9641], ["N", 0.5144, 0.0191, 0.6488], ["Al", 0.1606, 0.5225, 0.6683], ["O", 0.9741, 0.0978, 0.8934], ["N", 0.217, 0.1404, 0.8517], ["Al", 0.6409, 0.0262, 0.9397], ["O", 1.0, 0.994, 0.6466], ["O", 0.8989, 0.8721, 0.8483], ["Al", 0.7256, 0.1474, 0.7291], ["O", 0.2106, 0.2189, 0.771], ["Al", 0.1299, 0.3253, 0.7787], ["Al", 0.516, 0.1799, 0.6672], ["Y", 0.8898, 0.7638, 0.8015], ["N", 0.3275, 0.6824, 0.6503], ["O", 0.1246, 0.9432, 0.8017], ["N", 0.3487, 0.1853, 0.6522], ["N", 0.6745, 0.6301, 0.9011], ["O", 0.2326, 0.404, 0.8122], ["N", 0.6078, 0.1863, 0.7024], ["Al", 0.5377, 0.983, 0.8804], ["O", 0.8114, 0.4535, 0.9186], ["Y", 0.5482, 0.6979, 0.9362], ["O", 0.3273, 0.9798, 0.6942]]}, "structure_after_r2scan": {"lattice_angstrom": [[9.228, 5.328, 0.0], [-9.228, 5.328, 0.0], [0.0, 0.0, 44.829]], "sites_fractional": [["Si", 0.0001, 0.4981, 0.6115], ["Si", 0.1652, 0.8311, 0.6103], ["Si", 0.9969, 0.9978, 0.6094], ["Si", 0.1654, 0.3342, 0.6131], ["Si", 0.33, 0.6694, 0.6114], ["Si", 0.3326, 0.165, 0.6137], ["Si", 0.4959, 0.4999, 0.6093], ["Si", 0.6633, 0.8344, 0.6104], ["Si", 0.5028, 0.0029, 0.611], ["Si", 0.6646, 0.3384, 0.6124], ["Si", 0.8268, 0.6616, 0.6102], ["Si", 0.836, 0.1656, 0.6144], ["C", 0.1644, 0.6662, 0.5965], ["C", 0.3323, 0.9996, 0.5978], ["C", 0.166, 0.1668, 0.5985], ["C", 0.3299, 0.5007, 0.5976], ["C", 0.4981, 0.8338, 0.5966], ["C", 0.4974, 0.3333, 0.5972], ["C", 0.6637, 0.6665, 0.5972], ["C", 0.831, 0.9985, 0.5969], ["C", 0.6702, 0.172, 0.5988], ["C", 0.8323, 0.4993, 0.5978], ["C", 0.9963, 0.83, 0.5973], ["C", 0.9995, 0.3311, 0.5979], ["Si", 0.1667, 0.6667, 0.555], ["Si", 0.3333, 0.0002, 0.5555], ["Si", 0.167, 0.1674, 0.5557], ["Si", 0.3319, 0.4997, 0.5553], ["Si", 0.4993, 0.8333, 0.555], ["Si", 0.4993, 0.3326, 0.5553], ["Si", 0.6662, 0.6667, 0.5548], ["Si", 0.8326, 0.0001, 0.5551], ["Si", 0.6681, 0.1683, 0.556], ["Si", 0.833, 0.4992, 0.5553], ["Si", 0.9992, 0.8323, 0.5549], ["Si", 0.9998, 0.3322, 0.5558], ["C", 0.1667, 0.5, 0.5412], ["C", 0.3333, 0.8333, 0.5412], ["C", 0.1667, 1.0, 0.5412], ["C", 0.3333, 0.3333, 0.5412], ["C", 0.5, 0.6667, 0.5412], ["C", 0.5, 0.1667, 0.5412], ["C", 0.6667, 0.5, 0.5412], ["C", 0.8333, 0.8333, 0.5412], ["C", 0.6667, 1.0, 0.5412], ["C", 0.8333, 0.3333, 0.5412], ["C", 0.0, 0.6667, 0.5412], ["C", 0.0, 0.1667, 0.5412], ["Si", 0.1667, 0.5, 0.499], ["Si", 0.3333, 0.8333, 0.499], ["Si", 0.1667, 1.0, 0.499], ["Si", 0.3333, 0.3333, 0.499], ["Si", 0.5, 0.6667, 0.499], ["Si", 0.5, 0.1667, 0.499], ["Si", 0.6667, 0.5, 0.499], ["Si", 0.8333, 0.8333, 0.499], ["Si", 0.6667, 1.0, 0.499], ["Si", 0.8333, 0.3333, 0.499], ["Si", 0.0, 0.6667, 0.499], ["Si", 0.0, 0.1667, 0.499], ["C", 0.1667, 0.6667, 0.4849], ["C", 0.3333, 0.0, 0.4849], ["C", 0.1667, 0.1667, 0.4849], ["C", 0.3333, 0.5, 0.4849], ["C", 0.5, 0.8333, 0.4849], ["C", 0.5, 0.3333, 0.4849], ["C", 0.6667, 0.6667, 0.4849], ["C", 0.8333, 0.0, 0.4849], ["C", 0.6667, 0.1667, 0.4849], ["C", 0.8333, 0.5, 0.4849], ["C", 0.0, 0.8333, 0.4849], ["C", 0.0, 0.3333, 0.4849], ["Si", 0.1667, 0.6667, 0.4428], ["Si", 0.3333, 0.0, 0.4428], ["Si", 0.1667, 0.1667, 0.4428], ["Si", 0.3333, 0.5, 0.4428], ["Si", 0.5, 0.8333, 0.4428], ["Si", 0.5, 0.3333, 0.4428], ["Si", 0.6667, 0.6667, 0.4428], ["Si", 0.8333, 0.0, 0.4428], ["Si", 0.6667, 0.1667, 0.4428], ["Si", 0.8333, 0.5, 0.4428], ["Si", 0.0, 0.8333, 0.4428], ["Si", 0.0, 0.3333, 0.4428], ["C", 1.0, 0.5, 0.4289], ["C", 0.1667, 0.8333, 0.4289], ["C", 0.0, 0.0, 0.4289], ["C", 0.1667, 0.3333, 0.4289], ["C", 0.3333, 0.6667, 0.4289], ["C", 0.3333, 0.1667, 0.4289], ["C", 0.5, 0.5, 0.4289], ["C", 0.6667, 0.8333, 0.4289], ["C", 0.5, 1.0, 0.4289], ["C", 0.6667, 0.3333, 0.4289], ["C", 0.8333, 0.6667, 0.4289], ["C", 0.8333, 0.1667, 0.4289], ["Si", 1.0, 0.5, 0.3866], ["Si", 0.1667, 0.8333, 0.3866], ["Si", 0.0, 0.0, 0.3866], ["Si", 0.1667, 0.3333, 0.3866], ["Si", 0.3333, 0.6667, 0.3866], ["Si", 0.3333, 0.1667, 0.3866], ["Si", 0.5, 0.5, 0.3866], ["Si", 0.6667, 0.8333, 0.3866], ["Si", 0.5, 1.0, 0.3866], ["Si", 0.6667, 0.3333, 0.3866], ["Si", 0.8333, 0.6667, 0.3866], ["Si", 0.8333, 0.1667, 0.3866], ["C", 0.1667, 0.6667, 0.3726], ["C", 0.3333, 0.0, 0.3726], ["C", 0.1667, 0.1667, 0.3726], ["C", 0.3333, 0.5, 0.3726], ["C", 0.5, 0.8333, 0.3726], ["C", 0.5, 0.3333, 0.3726], ["C", 0.6667, 0.6667, 0.3726], ["C", 0.8333, 0.0, 0.3726], ["C", 0.6667, 0.1667, 0.3726], ["C", 0.8333, 0.5, 0.3726], ["C", 0.0, 0.8333, 0.3726], ["C", 0.0, 0.3333, 0.3726], ["H", 0.1667, 0.6667, 0.3487], ["H", 0.3333, 0.0, 0.3487], ["H", 0.1667, 0.1667, 0.3487], ["H", 0.3333, 0.5, 0.3487], ["H", 0.5, 0.8333, 0.3487], ["H", 0.5, 0.3333, 0.3487], ["H", 0.6667, 0.6667, 0.3487], ["H", 0.8333, 0.0, 0.3487], ["H", 0.6667, 0.1667, 0.3487], ["H", 0.8333, 0.5, 0.3487], ["H", 0.0, 0.8333, 0.3487], ["H", 0.0, 0.3333, 0.3487], ["Si", 0.0029, 0.5003, 0.001], ["Si", 0.1681, 0.8289, 0.0024], ["Si", 0.0088, 0.9976, 0.0009], ["Si", 0.1649, 0.3293, 0.9994], ["Si", 0.3386, 0.667, 0.0009], ["Si", 0.3334, 0.1654, 0.0027], ["Si", 0.4989, 0.4974, 0.0], ["Si", 0.6768, 0.85, 0.9962], ["Si", 0.5014, 0.0018, 0.999], ["Si", 0.6618, 0.3299, 0.9999], ["Si", 0.8319, 0.6641, 0.9976], ["Si", 0.8322, 0.1745, 0.9985], ["C", 0.1696, 0.6653, 0.0146], ["C", 0.3332, 0.9981, 0.0144], ["C", 0.1687, 0.1659, 0.0152], ["C", 0.3334, 0.4979, 0.0136], ["C", 0.504, 0.8361, 0.0133], ["C", 0.499, 0.3329, 0.015], ["C", 0.6675, 0.6704, 0.0113], ["C", 0.8432, 0.0078, 0.0124], ["C", 0.6652, 0.1666, 0.0144], ["C", 0.833, 0.4985, 0.0127], ["C", 0.9994, 0.8276, 0.0139], ["C", 0.0012, 0.335, 0.0141], ["Si", 0.1671, 0.6662, 0.0567], ["Si", 0.3336, 0.9996, 0.0565], ["Si", 0.1667, 0.1668, 0.0567], ["Si", 0.3333, 0.4994, 0.0559], ["Si", 0.5015, 0.8341, 0.0555], ["Si", 0.4997, 0.3333, 0.0567], ["Si", 0.6667, 0.668, 0.0548], ["Si", 0.8351, 0.0016, 0.0553], ["Si", 0.6665, 0.1666, 0.056], ["Si", 0.8329, 0.4994, 0.0556], ["Si", 0.9991, 0.8319, 0.0562], ["Si", 0.9997, 0.3332, 0.056], ["C", 0.1667, 0.5, 0.0701], ["C", 0.3333, 0.8333, 0.0701], ["C", 0.1667, 1.0, 0.0701], ["C", 0.3333, 0.3333, 0.0701], ["C", 0.5, 0.6667, 0.0701], ["C", 0.5, 0.1667, 0.0701], ["C", 0.6667, 0.5, 0.0701], ["C", 0.8333, 0.8333, 0.0701], ["C", 0.6667, 1.0, 0.0701], ["C", 0.8333, 0.3333, 0.0701], ["C", 0.0, 0.6667, 0.0701], ["C", 0.0, 0.1667, 0.0701], ["Si", 0.1667, 0.5, 0.1123], ["Si", 0.3333, 0.8333, 0.1123], ["Si", 0.1667, 1.0, 0.1123], ["Si", 0.3333, 0.3333, 0.1123], ["Si", 0.5, 0.6667, 0.1123], ["Si", 0.5, 0.1667, 0.1123], ["Si", 0.6667, 0.5, 0.1123], ["Si", 0.8333, 0.8333, 0.1123], ["Si", 0.6667, 1.0, 0.1123], ["Si", 0.8333, 0.3333, 0.1123], ["Si", 0.0, 0.6667, 0.1123], ["Si", 0.0, 0.1667, 0.1123], ["C", 0.1667, 0.6667, 0.1264], ["C", 0.3333, 0.0, 0.1264], ["C", 0.1667, 0.1667, 0.1264], ["C", 0.3333, 0.5, 0.1264], ["C", 0.5, 0.8333, 0.1264], ["C", 0.5, 0.3333, 0.1264], ["C", 0.6667, 0.6667, 0.1264], ["C", 0.8333, 0.0, 0.1264], ["C", 0.6667, 0.1667, 0.1264], ["C", 0.8333, 0.5, 0.1264], ["C", 0.0, 0.8333, 0.1264], ["C", 0.0, 0.3333, 0.1264], ["Si", 0.1667, 0.6667, 0.1685], ["Si", 0.3333, 0.0, 0.1685], ["Si", 0.1667, 0.1667, 0.1685], ["Si", 0.3333, 0.5, 0.1685], ["Si", 0.5, 0.8333, 0.1685], ["Si", 0.5, 0.3333, 0.1685], ["Si", 0.6667, 0.6667, 0.1685], ["Si", 0.8333, 0.0, 0.1685], ["Si", 0.6667, 0.1667, 0.1685], ["Si", 0.8333, 0.5, 0.1685], ["Si", 0.0, 0.8333, 0.1685], ["Si", 0.0, 0.3333, 0.1685], ["C", 1.0, 0.5, 0.1824], ["C", 0.1667, 0.8333, 0.1824], ["C", 0.0, 0.0, 0.1824], ["C", 0.1667, 0.3333, 0.1824], ["C", 0.3333, 0.6667, 0.1824], ["C", 0.3333, 0.1667, 0.1824], ["C", 0.5, 0.5, 0.1824], ["C", 0.6667, 0.8333, 0.1824], ["C", 0.5, 1.0, 0.1824], ["C", 0.6667, 0.3333, 0.1824], ["C", 0.8333, 0.6667, 0.1824], ["C", 0.8333, 0.1667, 0.1824], ["Si", 1.0, 0.5, 0.2247], ["Si", 0.1667, 0.8333, 0.2247], ["Si", 0.0, 0.0, 0.2247], ["Si", 0.1667, 0.3333, 0.2247], ["Si", 0.3333, 0.6667, 0.2247], ["Si", 0.3333, 0.1667, 0.2247], ["Si", 0.5, 0.5, 0.2247], ["Si", 0.6667, 0.8333, 0.2247], ["Si", 0.5, 1.0, 0.2247], ["Si", 0.6667, 0.3333, 0.2247], ["Si", 0.8333, 0.6667, 0.2247], ["Si", 0.8333, 0.1667, 0.2247], ["C", 0.1667, 0.6667, 0.2387], ["C", 0.3333, 0.0, 0.2387], ["C", 0.1667, 0.1667, 0.2387], ["C", 0.3333, 0.5, 0.2387], ["C", 0.5, 0.8333, 0.2387], ["C", 0.5, 0.3333, 0.2387], ["C", 0.6667, 0.6667, 0.2387], ["C", 0.8333, 0.0, 0.2387], ["C", 0.6667, 0.1667, 0.2387], ["C", 0.8333, 0.5, 0.2387], ["C", 0.0, 0.8333, 0.2387], ["C", 0.0, 0.3333, 0.2387], ["H", 0.1667, 0.6667, 0.2626], ["H", 0.3333, 0.0, 0.2626], ["H", 0.1667, 0.1667, 0.2626], ["H", 0.3333, 0.5, 0.2626], ["H", 0.5, 0.8333, 0.2626], ["H", 0.5, 0.3333, 0.2626], ["H", 0.6667, 0.6667, 0.2626], ["H", 0.8333, 0.0, 0.2626], ["H", 0.6667, 0.1667, 0.2626], ["H", 0.8333, 0.5, 0.2626], ["H", 0.0, 0.8333, 0.2626], ["H", 0.0, 0.3333, 0.2626], ["O", 0.8962, 0.5678, 0.7707], ["O", 0.3314, 0.6641, 0.9641], ["O", 0.2099, 0.9749, 0.9101], ["Al", 0.4792, 0.4688, 0.8914], ["N", 0.5211, 0.238, 0.7541], ["O", 0.1025, 0.562, 0.7017], ["O", 0.6168, 0.6516, 0.6916], ["O", 0.1223, 0.4418, 0.7571], ["N", 0.744, 0.2719, 0.8078], ["Al", 0.0048, 0.0389, 0.8569], ["N", 0.4481, 0.2927, 0.9068], ["O", 0.1498, 0.3054, 0.964], ["Al", 0.1323, 0.7991, 0.8901], ["Al", 0.3556, 0.8552, 0.669], ["Y", 0.9778, 0.1306, 0.9393], ["O", 0.6474, 0.8321, 0.6473], ["O", 0.4657, 0.3831, 0.6977], ["N", 0.1722, 0.3356, 0.6538], ["Al", 0.012, 0.1509, 0.6669], ["Al", 0.8113, 0.6058, 0.9245], ["O", 0.2454, 0.0197, 0.7401], ["Al", 0.5837, 0.8621, 0.7266], ["N", 0.7741, 0.5409, 0.8415], ["O", 0.0214, 0.5143, 0.9632], ["O", 0.3349, 0.5494, 0.7044], ["O", 0.902, 0.3752, 0.8651], ["O", 0.9158, 0.141, 0.8436], ["Al", 0.9135, 0.9502, 0.7189], ["Al", 0.3893, 0.8529, 0.7764], ["Al", 0.3461, 0.3361, 0.6666], ["O", 0.3962, 0.0008, 0.8008], ["N", 0.8208, 0.1914, 0.9604], ["N", 0.3835, 0.6969, 0.7992], ["O", 0.1729, 0.8207, 0.853], ["Al", 0.5565, 0.7891, 0.8235], ["Al", 0.3284, 0.1226, 0.8844], ["N", 0.8455, 0.1425, 0.6521], ["Al", 0.0689, 0.488, 0.8855], ["O", 0.9444, 0.9131, 0.7563], ["O", 0.6353, 0.3264, 0.9641], ["Al", 0.313, 0.2959, 0.8317], ["O", 0.9474, 0.7255, 0.8984], ["O", 0.7532, 0.5026, 0.7069], ["Al", 0.2594, 0.9748, 0.8304], ["O", 0.6496, 0.354, 0.6497], ["Al", 0.4956, 0.687, 0.6696], ["Al", 0.8859, 0.191, 0.8809], ["O", 0.3795, 0.5506, 0.903], ["Al", 0.1758, 0.9978, 0.7033], ["N", 0.1739, 0.6631, 0.9065], ["Al", 0.4018, 0.2965, 0.7694], ["O", 0.0127, 0.4971, 0.6469], ["O", 0.9358, 0.2143, 0.7826], ["Al", 0.1964, 0.9879, 0.9484], ["Al", 0.8637, 0.4353, 0.8304], ["O", 0.0295, 0.4925, 0.8101], ["Al", 0.3504, 0.6838, 0.8859], ["O", 0.2123, 0.5531, 0.8588], ["Al", 0.8116, 0.6898, 0.8703], ["Al", 0.4847, 0.5389, 0.7199], ["N", 0.7679, 0.9981, 0.7111], ["Al", 0.8072, 0.1341, 0.8117], ["O", 0.4899, 0.4768, 0.963], ["O", 0.4789, 0.8436, 0.9124], ["O", 0.0011, 0.3368, 0.9112], ["Al", 0.9177, 0.3921, 0.7758], ["O", 0.8218, 0.6617, 0.6481], ["O", 0.1519, 0.8252, 0.6475], ["Al", 0.2221, 0.5796, 0.731], ["Al", 0.439, 0.0628, 0.7298], ["O", 0.5585, 0.7081, 0.7439], ["Al", 0.4904, 0.6238, 0.7788], ["O", 0.5016, 0.0106, 0.9629], ["O", 0.0792, 0.1095, 0.7008], ["N", 0.693, 0.8891, 0.9589], ["O", 0.491, 0.8043, 0.8591], ["Y", 0.6523, 0.2901, 0.8825], ["Al", 0.9858, 0.8175, 0.661], ["N", 0.7056, 0.1101, 0.8999], ["O", 0.254, 0.7414, 0.7483], ["Al", 0.5495, 0.1941, 0.7951], ["O", 0.4987, 0.8374, 0.6911], ["Al", 0.2155, 0.5494, 0.8192], ["N", 0.5383, 0.9776, 0.7489], ["N", 0.6244, 0.6612, 0.808], ["N", 0.4553, 0.077, 0.8668], ["O", 0.4917, 0.5056, 0.647], ["O", 0.4498, 0.4438, 0.8533], ["Al", 0.6754, 0.0006, 0.6702], ["Al", 0.5905, 0.4903, 0.8256], ["Al", 0.6682, 0.3356, 0.7263], ["O", 0.3327, 0.1564, 0.9647], ["O", 0.6713, 0.9589, 0.8105], ["N", 0.9907, 0.8365, 0.7006], ["O", 0.834, 0.664, 0.9613], ["Al", 0.4814, 0.3155, 0.9468], ["O", 0.8162, 0.3126, 0.7416], ["Al", 0.1858, 0.6683, 0.9468], ["O", 0.0438, 0.992, 0.9641], ["Al", 0.1263, 0.0085, 0.7685], ["Y", 0.9755, 0.6424, 0.726], ["N", 0.4649, 0.3083, 0.8082], ["Al", 0.89, 0.3615, 0.9397], ["Al", 0.659, 0.519, 0.6748], ["O", 0.4229, 0.4603, 0.7567], ["O", 0.1773, 0.824, 0.9641], ["N", 0.5123, 0.0098, 0.6489], ["Al", 0.158, 0.5116, 0.6682], ["O", 0.9748, 0.0868, 0.893], ["N", 0.2096, 0.1183, 0.8511], ["Al", 0.6425, 0.0187, 0.9401], ["O", 0.9973, 0.9858, 0.6468], ["O", 0.8909, 0.851, 0.8484], ["Al", 0.7183, 0.1287, 0.7294], ["O", 0.2031, 0.1981, 0.7714], ["Al", 0.1227, 0.3047, 0.7789], ["Al", 0.5156, 0.1722, 0.667], ["Y", 0.8789, 0.7405, 0.8014], ["N", 0.326, 0.6735, 0.6504], ["O", 0.114, 0.92, 0.8016], ["N", 0.3484, 0.1774, 0.652], ["N", 0.6684, 0.6111, 0.9011], ["O", 0.2247, 0.3833, 0.8124], ["N", 0.604, 0.1715, 0.7023], ["Al", 0.5348, 0.9684, 0.8806], ["O", 0.8112, 0.4416, 0.9187], ["Y", 0.5432, 0.6868, 0.936], ["O", 0.3209, 0.9631, 0.6946]]}, "definitions": "The barrier for holes is the channel's valence edge less the insulator's, and that for electrons is the insulator's conduction edge less the channel's. By our own rule, the glass's valence edge passes over one filled level for every 20 anions, which in oxides usually puts it 0.2 to 0.7 eV under the highest, and with nitrogen can put it further. Its conduction edge passes over up to as many empty levels that are spread over fewer than ten atoms.", "run_times": ["r²SCAN and HSE06 on the channel's crystal (8 atoms): 8 s on 16 vCPUs (Intel Xeon).", "melt, quench and vibrations of the glass with PET-MAD, 6 runs (129 atoms): 2,874 to 3,002 s each on 4 vCPUs (AMD EPYC).", "r²SCAN relaxation of the glass in the DFT code, 6 runs (129 atoms): 122 to 283 s each on 16 vCPUs (AMD EPYC).", "levels of the glass in the DFT code, once with HSE06 and twice with dielectric-dependent PBE0, 6 runs (129 atoms): 175 to 355 s each on 16 vCPUs (AMD EPYC).", "melt and quench of the insulator on the channel with PET-MAD, 10 runs (296 atoms): 1,371 to 2,612 s each on 16 vCPUs (AMD EPYC).", "r²SCAN relaxation of the stack in the DFT code, 10 runs (392 atoms): 145 to 282 s each on 16 vCPUs (AMD EPYC)."]}